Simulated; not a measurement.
{"formula": "RbAlF4", "space_group": "P4/mbm", "property": "band gap", "method": {"name": "HSE06, without phonons or spin–orbit coupling, but for the values that name the coupling", "program": "dft"}, "values": {"band_gap_eV": 9.52, "gap_type": "indirect", "valence_top_at": "Z", "conduction_bottom_at": "Γ", "least_direct_gap_eV": 9.66, "least_direct_gap_at": "Γ", "band_gap_with_spin_orbit_eV": 9.52}, "structure": {"cell": {"a": 5.112, "c": 6.287}, "sites": [["Rb", "2c", 0, 0.5, 0.5], ["Al", "2a", 0, 0, 0], ["F", "4e", 0, 0, 0.2804], ["F", "4g", 0.2054, 0.7054, 0]], "relaxed_in": "r²SCAN", "starting_structure": "a measured one from the Crystallography Open Database"}, "ground_state": {"method": "r²SCAN", "program": "dft", "energy_above_hull_meV_per_atom": 0, "band_gap_eV": 8.19, "magnetic_order": "none"}, "notes_on_the_results": {"notes": ["Spin–orbit coupling doesn't change the gap in r²SCAN on this structure, and so is taken not to change HSE06's."], "on_the_method": {"known_error": "In our tests on 19 halides to which it gave over 6 eV, HSE06 was 2 eV narrower than the measured gap on average."}}, "run_times": {"this_property": ["HSE06 single point (12 atoms, 32 k-points): 7 s on 16 vCPUs (Intel Xeon).", "r²SCAN+SOC single point with band energies (12 atoms, 64 k-points, with a search for the band edges over many further k-points): 6 s on 16 vCPUs (AMD EPYC).", "Together these used 3.5 vCPU-minutes.", "Of these, the runs added for a study of the band edges with spin–orbit coupling (methods run: r²SCAN+SOC) used 96 vCPU-seconds.", "A calculation may also rest on runs that weren't added for it."]}}